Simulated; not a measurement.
{"formula": "CaLa5Zn6", "space_group": "Cmmm", "property": "orbital make-up of the electronic states", "method": {"name": "r²SCAN, with Löwdin's projections of the states", "program": "our DFT code", "known_error": "In our tests on 61 crystals, our DFT code and VASP agreed within 0.05 eV on a centre and 1 point on a share nine times in ten, but another choice of orbitals often changes a share by 10 to 60% of itself, and typically moves a centre by 0.1 eV, or by 0.3 for an early metal's d and 0.7 for a metal's p."}, "notes": ["Our DFT code projects the states on free atoms' orbitals, made orthogonal by Löwdin's method, and our own script averages over energy, so counts and shares are approximate.", "A shell's centre is the mean energy of the middle 80% of its filled states, over all its element's atoms, and its marks are the means around their 10% and 90% points. Its count includes its share of the bonds, so a formally empty shell has one too.", "In our tests against measurement (in arXiv:1505.05245 and arXiv:2007.11150), r²SCAN put the d states of Zn and Cd 1.6 to 3.2 eV too high.", "Energies are from the Fermi level, and states are counted down to −12 eV, or −17 for La 5d and Zn 3d. A shell may have gaps between its marks, so its centre is a mean and needn't be a level. Weight in a distant band can pull a mark far out, and the centre too.", "Densities of states are of both spins, and are converged to about 5%, except beside narrow peaks and in dips. Those at the Fermi level are averaged over about 0.1 eV, so beside a steep edge they take in its tail.", "The rest of the states lies in shells that aren't named, such as most elements' outer s, or in no orbital, as between the atoms. Most metals' empty p shells aren't projected on, so their neighbours' counts and shares take in part of that weight.", "The empty d shell of Ca is projected on for the shares, and not for the counts.", "The d shells of Ca and La are wide enough to take in part of the neighbours' states, so their weight in the filled states and at the Fermi level can be too high.", "The f shell of La is empty in the free atom, so its count is mixed in from other states, and its weight in the filled states and at the Fermi level depends much on the projection."], "caution": "The crystal's structure or ground state is in some doubt; see the notes after the results.", "structure": {"cell": {"a": 5.299, "b": 15.862, "c": 7.473}, "sites": [["Ca", "2a", 0, 0, 0], ["La", "2d", 0, 0, 0.5], ["La", "4i", 0, 0.3368, 0], ["La", "4j", 0, 0.3284, 0.5], ["Zn", "4l", 0, 0.5, 0.2516], ["Zn", "8n", 0, 0.1649, 0.2443]], "relaxed_in": "r²SCAN", "starting_structure": "a calculated one from the Alexandria database"}, "values": {"filled_shells": {"La 5d": {"electrons_per_atom": 2.8, "centre_eV": -1.59, "lower_mark_eV": -4.3, "upper_mark_eV": -0.2}, "La 4f": {"electrons_per_atom": 0.2, "centre_eV": -0.92, "lower_mark_eV": -3.9, "upper_mark_eV": -0.1}, "Zn 3d": {"electrons_per_atom": 9.9, "centre_eV": -7.2, "lower_mark_eV": -7.3, "upper_mark_eV": -7.1}}, "states_at_the_fermi_level_per_eV_per_atom": 0.9, "mean_states_per_eV_per_atom_in_ranges_from_the_fermi_level": {"−1.5 to 0 eV": 0.78, "−0.3 to 0 eV": 0.78, "0 to 0.3 eV": 1.02, "0 to 1.5 eV": 0.91}, "shares_at_the_fermi_level_percent": {"La 5d": 65, "La 4f": 7, "Ca 3d": 5, "Zn 3d": 1, "the rest": 23}, "states_at_the_fermi_level_per_eV_per_atom_of_its_element": {"Ca 3d": 0.5, "La 5d": 1.4, "La 4f": 0.15, "Zn 3d": 0.016}}, "ground_state": {"method": "r²SCAN", "program": "our DFT code", "energy_above_hull_meV_per_atom": 10, "magnetic_order": "ferromagnetic", "kind_of_order_is_decided_in_this_method": false}, "notes_on_the_results": {"notes": ["Within 1.5 eV of the Fermi level the density of states, per eV and atom and averaged over about 0.1 eV, is highest (1.80) at the upper end of that range. Within 1.5 eV of the Fermi level it is lowest (0.37) at +0.75 eV.", "The remaining notes are on the crystal's structure and ground state.", "The magnetic order is undecided, since the lowest states are too close to rank with confidence. DFT often gives a metal weak moments that the real one lacks, so this one's may not be real."]}, "run_times": {"this_property": ["Our DFT code, r²SCAN single point with density of states, 2 runs (12 atoms, 245 k-points, 1,521-point k-mesh for the density of states, spin-polarised): 1.8 to 1.9 min each on 16 vCPUs (AMD EPYC).", "Of these, the runs added for the analysis of the shells (methods run: r²SCAN) used 31 vCPU-minutes.", "Of these, the runs added for the analysis of the Fermi level (methods run: r²SCAN) used 29 vCPU-minutes.", "A calculation may also rest on runs that weren't added for it."]}}